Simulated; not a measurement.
{"formula": "U2Ru2Sn", "space_group": "P4/mbm", "property": "magnetic ground state among collinear orders", "method": {"name": "r²SCAN", "program": "dft", "known_error": "On compounds of Ce, Yb and the actinides in our tests, it told rightly whether a magnet has a net moment or is an antiferromagnet in 29 of 41, and gave moments to 30 of 43 that have no magnetic order."}, "notes": ["The moments are spins alone, and a site's is that within a sphere whose radius is about 0.4 of its atom's shortest bond.", "The values with spin–orbit coupling rest on a further run, with no atom moved and the spins started along c. All the others leave it out.", "The polarisation is averaged over about 0.1 eV.", "A partly filled 5f shell has several states in r²SCAN, and a calculation can end in one that is up to 0.1 eV per atom above the lowest, with another gap and another ranking of the magnetic orders. In our tests, r²SCAN's volumes for metals with moments on uranium ran from 4% too small to 7% too large.", "The moments on uranium are the spins alone, without the orbital moment, which opposes the spin and is usually as large or larger. The real moments on uranium, and their order, may be quite different, and in many such metals they vanish.", "The fillings of the 5f orbitals in these states weren't compared, so some of the difference between them may not be a coupling of the spins.", "DFT can miss strong correlation in the 5f bands of uranium, so the real states at the Fermi level may be quite different.", "r²SCAN can give a metal moments that are too large, or that the real one lacks, and can choose the wrong order."], "caution": "Some of these results are doubtful; see the notes after them.", "values": {"magnetic_order": "ferromagnetic", "kind_of_order_is_decided_in_this_method": true, "net_moment_μB_per_formula_unit": 3.28, "magnetisation_T": 0.38, "site_moments_μB": {"U": 1.64, "Ru": -0.39}, "spin_polarisation_at_fermi_level_percent": 48, "with_spin_orbit": {"sizes_of_spin_moments_μB": {"U": 1.39, "Ru": 0.33}, "net_spin_moment_μB_per_formula_unit": 2.82}, "without_it_on_the_same_k_points": {"sizes_of_spin_moments_μB": {"U": 1.64, "Ru": 0.39}, "net_spin_moment_μB_per_formula_unit": 3.29}, "list_of_orders": [{"order": "parallel spins", "energy_meV_per_magnetic_atom": 0}, {"order": "spins opposed in all of the U–U pairs at 3.50 Å, all at 3.56 Å, half at 3.98 Å and none at 5.63 Å", "energy_meV_per_magnetic_atom": 23}, {"order": "spins opposed in none of the U–U pairs at 3.50 Å, none at 3.56 Å, half at 3.98 Å and all at 5.63 Å", "energy_meV_per_magnetic_atom": 35}, {"order": "spins opposed in all of the U–U pairs at 3.50 Å, all at 3.56 Å, half at 3.98 Å and all at 5.63 Å", "energy_meV_per_magnetic_atom": 38}]}, "structure": {"cell": {"a": 7.533, "c": 3.559}, "sites": [["U", "4g", 0.1644, 0.6644, 0], ["Ru", "4h", 0.3573, 0.8573, 0.5], ["Sn", "2b", 0, 0, 0.5]], "relaxed_in": "r²SCAN", "starting_structure": "a calculated one from the Materials Project"}, "measured": ["Measurements find no magnetic order, at a low temperature, by specific heat (quoted by Troć, Materials Science-Poland, 2006)."], "ground_state": {"method": "r²SCAN", "program": "dft", "energy_above_hull_meV_per_atom": 14}, "notes_on_the_results": {"notes": ["By their coarse meshes of k-points, the list's energies can be several meV off.", "The opposed moments on Ru are too small to count in the order's name, and over 0.5 μB they would make it ferrimagnetic.", "This is the lowest state found from 13 collinear starts. The list's distances and energies, per U, are from rougher runs with fewer k-points, on the structure relaxed from parallel spins. With the two compared states relaxed and with the full k-points, the best other state lies 21 meV per U higher. The list leaves out further states, from +58 up.", "Spin–orbit coupling takes the ground state's density of states at the Fermi level from 0.97 to 1.20 per eV per atom. So large a change may come from a sharp peak, and is then unreliable."]}}